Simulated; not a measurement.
{"formula": "Mn3Pd5", "space_group": "P4/mmm", "property": "Bader charges", "method": {"name": "r²SCAN, with Bader's analysis of the density", "program": "our DFT code", "known_error": "In our tests on over 100 crystals, our DFT code's and VASP's mean charges of an element differed by 0.01 e in the median, and by about 0.3 e at most, in perchlorates, where our DFT code's match a calculation with all the electrons."}, "notes": ["Sites are numbered by element in the order of the structure's list, and are given only where an element's atoms differ by 0.05 e or more.", "A Bader charge is not an oxidation state: in a salt it's usually smaller, and in an alloy it also counts how the atoms share the space.", "Our own script averages the atoms' charges, and gives any maximum of the density on a bond between two like atoms of a non-metal or metalloid to those atoms.", "Electrons between the atoms, as in an electride, count as an atom's unless the density has a maximum there.", "The remaining notes are on the crystal's structure and ground state.", "r²SCAN can give a metal moments that are too large, or that the real one lacks, and can choose the wrong order.", "r²SCAN's large moments on Mn made several metals' volumes over 5% too large in our tests."], "caution": "The crystal's structure or ground state is in some doubt; see the notes after the results.", "structure": {"cell": {"a": 2.844, "c": 14.604}, "sites": [["Mn", "1a", 0, 0, 0], ["Mn", "2h", 0.5, 0.5, 0.375], ["Pd", "1b", 0, 0, 0.5], ["Pd", "2g", 0, 0, 0.2563], ["Pd", "2h", 0.5, 0.5, 0.1202]], "relaxed_in": "r²SCAN", "starting_structure": "a calculated one from the Alexandria database"}, "values": {"mean_charges_e": {"Mn": 0.83, "Pd": -0.5}, "charges_of_unlike_sites_e": {"Pd1": -0.74, "Pd2": -0.44, "Pd3": -0.43}, "mean_basin_volumes_Å3": {"Mn": 11.1, "Pd": 17.0}}, "ground_state": {"method": "r²SCAN", "program": "our DFT code", "energy_above_hull_meV_per_atom": 20, "magnetic_order": "antiferromagnetic"}, "notes_on_the_results": {"notes": ["The remaining notes are on the crystal's structure and ground state.", "Another structure of this formula, one from the Materials Project in space group Cmmm, lies 18 meV per atom below the crystal.", "In its magnetic order, a distortion strains the crystal by up to 0.3%, which is averaged out in the structure that is given."]}, "run_times": {"this_property": ["Our DFT code, r²SCAN single point with Bader charges (16 atoms, 396 k-points, spin-polarised): 37 s on 16 vCPUs (AMD EPYC)."]}}